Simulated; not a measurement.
{"material": "YAl₀.₅Sc₀.₅O₃/K₀.₅Na₀.₅TaO₃ on SrTiO₃(001)", "family": "junctions of perovskite oxides", "design": {"substrate": "SrTiO3", "face": "001", "first": "YAl0.5Sc0.5O3", "second": "K0.5Na0.5TaO3"}, "junction": "YAl₀.₅Sc₀.₅O₃/K₀.₅Na₀.₅TaO₃ on SrTiO₃(001)", "structure": "perovskite", "substrate": "SrTiO₃", "face": "(001)", "method": {"program": "dft", "version": "0.2.0 for most permittivities and relaxations of superlattices", "settings": "PAW at 520 eV. Each layer is relaxed in r²SCAN as a strained bulk crystal. Its band edges are those of a dielectric-dependent hybrid, which is PBE0 with its share of exact exchange set once to the inverse of the layer's electronic permittivity in r²SCAN. r²SCAN adds the shifts from a finer k-mesh and from spin–orbit coupling. The potentials at the atoms of an r²SCAN superlattice line up the two layers, whose middles are held while the interfaces relax, and the barriers are the mean of its two interfaces'."}, "check_against_measurements": {"summary": "The barrier for holes was compared with five measured junctions (Schafranek et al., 2011; Treske et al., 2015; Baniecki et al., 2017; Kim et al., 2019; Hoffmann et al., 2026), which are too few for a verdict. Two of the five are photoemission values that their authors think 0.3 and 0.4 eV too small, and two more junctions were left out since laboratories disagree. Its mean error was 0.58 eV in a value, more than the measured values' mean size of 0.34 eV, and 0.43 eV in a change between two junctions, which beats predicting no change (0.73 eV) only through one of the five. Two barriers calculated as 1.1 eV were measured as 0.16 and 0.30 eV, and one calculated as −0.54 eV as 0.15 eV. HSE06, which hadn't been chosen beforehand, did better on the same five, with 0.37 eV in a value and 0.16 eV in a change. The barrier for electrons did worse than predicting no change, with a mean error of 1.2 eV on six junctions, whose values were derived from valence offsets and gaps, or from tunnelling fits that their authors call underestimates (Kim et al., 2017 and 2019; Cho et al., 2021). Alloys and the gaps are unchecked.", "properties": {"barrier for holes": {"bar": "missed, with too few cases, an error in a change of 0.43 eV, against a bar of 0.35 and 0.73 for predicting no change, and an error in a value of 0.58 eV, against a bar of 0.17", "least_change_taken_as_resolved": "0.75 eV"}}, "failed": {"barrier for electrons": "an error in a change of 0.83 eV, against a bar of 0.13 and 0.27 for predicting no change"}}, "warnings": "An alloy is one small ordered cell, the interfaces are undoped, and the atoms don't vibrate. Whether a layer could be grown, or would relax its strain, separate or take another structure, is untested. Each bulk layer keeps a centre of inversion, so a ferroelectric is calculated unpolarised. The superlattice's free planes can polarise. In five junctions with a titanate, barring their moves in the plane changed the r²SCAN line-up by up to 0.05 eV. Relaxed in the DFT code's r²SCAN, eleven alloys' lattice constants lay from 0.1% below to 0.8% above the interpolated ones, so an alloy's strains can be out by that much. Two B cations in equal amounts are in rock-salt order, whose gap may be far from a random alloy's. The layers share an AO plane at one interface and a BO₂ plane at the other, and the barriers are the mean of the two. Those planes leave no charge even where the cations' valences differ, so any electron gas is left out.", "definitions": "The barrier for electrons is the second layer's conduction edge less the first's, and that for holes is the first's valence edge less the second's. Of the four methods, the last is the result, and the only one that the check against measurements speaks of. The substrate only sets the lattice in the plane. Strain is positive under tension, against a lattice that in an alloy is interpolated linearly between calculated ones.", "barriers_from_the_first_layer_into_the_second_eV": {"r²SCAN": {"electrons": -2.399, "holes": 0.33}, "HSE06": {"electrons": -2.586, "holes": 0.269}, "dielectric-dependent hybrid": {"electrons": -2.686, "holes": 0.076}, "that hybrid with spin–orbit coupling": {"electrons": -2.832, "holes": 0.085}}, "calculated_alignment": "between straddling and staggered, as one barrier is under 0.1 eV", "layers": [{"material": "YAl₀.₅Sc₀.₅O₃", "is_an_ordered_model_of_an_alloy": true, "strains_along_the_cell_vectors_in_the_plane_percent": [2.16, 2.16], "principal_strains_in_the_plane_percent": [2.16, 2.16], "strain_along_the_growth_percent": -1.63, "mean_bonds_A": {"Al–O": 1.94, "Sc–O": 2.101}, "mean_B_O_B_angles_degrees": {"in the plane": 146.8, "across the plane": 142.6}, "electronic_permittivity_r2scan": 4.14, "share_of_exact_exchange": 0.242, "orbitals_of_the_edges_r2scan": {"valence": {"O 2p": 0.985, "Y 4d": 0.009}, "conduction": {"O 2s": 0.02, "O 2p": 0.062, "Al 3p": 0.012, "Sc 3d": 0.519, "Y 4d": 0.385}}, "gap_eV": {"r²SCAN": 4.874, "HSE06": 6.078, "dielectric-dependent hybrid": 6.76, "that hybrid with spin–orbit coupling": 6.756}, "structure_before_relaxing_A": {"symbols": ["O", "O", "O", "O", "O", "O", "O", "O", "O", "O", "O", "O", "Al", "Sc", "Sc", "Al", "Y", "Y", "Y", "Y"], "cell": [[5.524, 0.0, 0.0], [0.0, 5.524, 0.0], [0.0, 0.0, 7.549405]], "positions": [[1.2429, 1.5191, -0.188727], [4.0049, 1.2429, 0.188727], [1.5191, 4.2811, -0.188727], [4.2811, 4.0049, 0.188727], [0.276213, 0.0, 1.887351], [2.485787, 2.762, 1.887351], [1.2429, 1.5191, 3.963429], [4.0049, 1.2429, 3.585976], [1.5191, 4.2811, 3.963429], [4.2811, 4.0049, 3.585976], [-0.276213, 0.0, 5.662054], [3.038213, 2.762, 5.662054], [0.0, 0.0, 0.0], [2.762, 2.762, 0.0], [0.0, 0.0, 3.774702], [2.762, 2.762, 3.774702], [2.762, 0.0, 1.887351], [0.0, 2.762, 1.887351], [2.762, 0.0, 5.662054], [0.0, 2.762, 5.662054]]}, "structure_after_relaxing_A": {"symbols": ["O", "O", "O", "O", "O", "O", "O", "O", "O", "O", "O", "O", "Al", "Sc", "Sc", "Al", "Y", "Y", "Y", "Y"], "cell": [[5.524, 0.0, 0.0], [0.0, 5.524, 0.0], [-9.2e-05, 0.0, 7.52256]], "positions": [[1.029087, 1.62513, 7.10275], [3.92652, 1.04329, 0.410612], [1.597388, 4.48071, 7.111947], [4.494821, 3.89887, 0.41981], [0.596845, 0.217554, 1.788848], [2.165109, 2.979554, 1.972431], [1.164474, 1.71871, 4.171892], [3.791133, 1.13687, 3.34147], [1.732775, 4.38713, 4.181089], [4.359434, 3.80529, 3.350667], [4.927063, -0.217554, 5.733711], [3.358799, 2.544446, 5.550128], [0.0, -0.0, -0.0], [2.762, 2.762, -0.0], [-4.6e-05, -0.0, 3.76128], [2.761954, 2.762, 3.76128], [2.816941, -0.30948, 1.892931], [-0.054987, 2.45252, 1.868349], [2.706967, 0.30948, 5.629629], [0.054895, 3.07148, 5.654211]]}}, {"material": "K₀.₅Na₀.₅TaO₃", "is_an_ordered_model_of_an_alloy": true, "strains_along_the_cell_vectors_in_the_plane_percent": [-0.77, -0.77], "principal_strains_in_the_plane_percent": [-0.77, -0.77], "strain_along_the_growth_percent": 1.34, "mean_bonds_A": {"Ta–O": 1.974}, "mean_B_O_B_angles_degrees": {"in the plane": 168.3, "across the plane": 180.0}, "electronic_permittivity_r2scan": 4.78, "share_of_exact_exchange": 0.209, "orbitals_of_the_edges_r2scan": {"valence": {"O 2p": 0.999}, "conduction": {"O 2p": 0.012, "Ta 5d": 0.988}}, "gap_eV": {"r²SCAN": 2.805, "HSE06": 3.76, "dielectric-dependent hybrid": 4.149, "that hybrid with spin–orbit coupling": 4.009}, "structure_before_relaxing_A": {"symbols": ["O", "O", "O", "O", "O", "O", "O", "O", "O", "O", "O", "O", "Ta", "Ta", "Ta", "Ta", "K", "Na", "K", "Na"], "cell": [[5.524, 0.0, 0.0], [0.0, 5.524, 0.0], [0.0, 0.0, 7.909714]], "positions": [[1.2429, 1.5191, -0.197741], [4.0049, 1.2429, 0.197741], [1.5191, 4.2811, -0.197741], [4.2811, 4.0049, 0.197741], [0.276203, 0.0, 1.977429], [2.485797, 2.762, 1.977429], [1.5191, 1.2429, 4.152598], [4.2811, 1.5191, 3.757116], [1.2429, 4.0049, 4.152598], [4.0049, 4.2811, 3.757116], [-0.276203, 0.0, 5.932286], [3.038203, 2.762, 5.932286], [0.0, 0.0, 0.0], [2.762, 2.762, 0.0], [0.0, 0.0, 3.954857], [2.762, 2.762, 3.954857], [2.762, 0.0, 1.977429], [0.0, 2.762, 1.977429], [2.762, 0.0, 5.932286], [0.0, 2.762, 5.932286]]}, "structure_after_relaxing_A": {"symbols": ["O", "O", "O", "O", "O", "O", "O", "O", "O", "O", "O", "O", "Ta", "Ta", "Ta", "Ta", "K", "Na", "K", "Na"], "cell": [[5.524, 0.0, 0.0], [0.0, 5.524, 0.0], [0.0, -4e-05, 7.978553]], "positions": [[1.226007, 1.535953, 7.9787], [4.015701, 1.253702, -0.0001], [1.508299, 4.270257, 7.978653], [4.297993, 3.988006, -0.000147], [-0.000165, -1e-05, 1.994638], [2.762197, 2.76199, 1.994638], [1.508299, 1.253682, 3.989176], [4.297993, 1.535973, 3.989424], [1.226007, 3.987986, 3.989129], [4.015701, 4.270278, 3.989376], [5.524165, -3e-05, 5.983914], [2.761803, 2.76197, 5.983914], [0.0, 0.0, -0.0], [2.762, 2.762, -0.0], [0.0, -2e-05, 3.989276], [2.762, 2.76198, 3.989276], [2.761964, -1e-05, 1.994638], [-5e-05, 2.76199, 1.994638], [2.762036, -3e-05, 5.983914], [5e-05, 2.76197, 5.983914]]}}], "superlattice": {"thicknesses_A": {"K₀.₅Na₀.₅TaO₃": 21.9, "YAl₀.₅Sc₀.₅O₃": 24.4}, "atoms_held": [1, 3, 6, 8, 11, 14, 17, 20, 23, 26, 29, 31, 34, 36, 39, 42, 45, 48, 51, 53, 56, 59, 63, 66, 70, 73, 76, 79, 82, 85, 89, 92, 95, 98, 102, 105, 108, 111, 115, 118], "structure_before_relaxing_A": {"symbols": ["O", "O", "O", "O", "O", "O", "O", "O", "O", "O", "O", "O", "O", "O", "O", "O", "O", "O", "O", "O", "O", "O", "O", "O", "O", "O", "O", "O", "O", "O", "O", "O", "O", "Ta", "Ta", "Ta", "Ta", "Ta", "Ta", "Ta", "Ta", "Ta", "Ta", "Ta", "K", "K", "K", "Na", "Na", "Na", "K", "K", "Na", "Na", "Na", "O", "O", "O", "O", "O", "O", "O", "O", "O", "O", "O", "O", "O", "O", "O", "O", "O", "O", "O", "O", "O", "O", "O", "O", "O", "O", "O", "O", "O", "O", "O", "O", "O", "O", "O", "O", "O", "O", "O", "Al", "Al", "Al", "Sc", "Sc", "Sc", "Sc", "Sc", "Sc", "Sc", "Al", "Al", "Al", "Y", "Y", "Y", "Y", "Y", "Y", "Y", "Y", "Y", "Y", "Y", "Y", "Y"], "cell": [[5.524, 0.0, 0.0], [0.0, 5.524, 0.0], [-0.000299, -0.00011, 46.389341]], "positions": [[1.226007, 1.535993, 0.000147], [1.226007, 1.535953, 7.9787], [1.226007, 1.535913, 15.957253], [4.015701, 1.253662, 7.978453], [4.015701, 1.253622, 15.957006], [1.508299, 4.270297, 0.0001], [1.508299, 4.270257, 7.978653], [1.508299, 4.270217, 15.957206], [4.297993, 3.987966, 7.978406], [4.297993, 3.987926, 15.956959], [5.523835, 5.52399, 1.994638], [5.523835, 5.52395, 9.973191], [5.523835, 5.52391, 17.951744], [2.762197, 2.76199, 1.994638], [2.762197, 2.76195, 9.973191], [2.762197, 2.76191, 17.951744], [1.508299, 1.253682, 3.989176], [1.508299, 1.253642, 11.967729], [1.508299, 1.253602, 19.946282], [4.297993, 1.535973, 3.989424], [4.297993, 1.535933, 11.967977], [4.297993, 1.535893, 19.94653], [1.226007, 3.987986, 3.989129], [1.226007, 3.987946, 11.967682], [1.226007, 3.987906, 19.946235], [4.015701, 4.270278, 3.989376], [4.015701, 4.270238, 11.967929], [4.015701, 4.270198, 19.946482], [0.000165, 5.52397, 5.983914], [0.000165, 5.52393, 13.962467], [2.761803, 2.76197, 5.983914], [2.761803, 2.76193, 13.962467], [2.761803, 2.76189, 21.94102], [0.0, 0.0, 0.0], [0.0, 5.52396, 7.978553], [0.0, 5.52392, 15.957106], [2.762, 2.76196, 7.978553], [2.762, 2.76192, 15.957106], [0.0, 5.52398, 3.989276], [0.0, 5.52394, 11.967829], [0.0, 5.5239, 19.946382], [2.762, 2.76198, 3.989276], [2.762, 2.76194, 11.967829], [2.762, 2.7619, 19.946382], [2.761964, 5.52399, 1.994638], [2.761964, 5.52395, 9.973191], [2.761964, 5.52391, 17.951744], [5.52395, 2.76199, 1.994638], [-5e-05, 2.76195, 9.973191], [-5e-05, 2.76191, 17.951744], [2.762036, 5.52397, 5.983914], [2.762036, 5.52393, 13.962467], [5e-05, 2.76197, 5.983914], [5e-05, 2.76193, 13.962467], [5e-05, 2.76189, 21.94102], [1.029156, 1.62502, 23.401851], [1.029064, 1.62502, 30.924411], [1.028972, 1.62502, 38.446971], [3.926497, 1.04318, 24.232273], [3.926405, 1.04318, 31.754833], [3.926313, 1.04318, 39.277393], [3.92652, 1.04329, 0.410612], [1.597457, 4.4806, 23.411048], [1.597365, 4.4806, 30.933608], [1.597273, 4.4806, 38.456168], [4.494798, 3.89876, 24.241471], [4.494706, 3.89876, 31.764031], [4.494614, 3.89876, 39.286591], [4.494821, 3.89887, 0.41981], [0.596822, 0.217444, 25.610509], [0.59673, 0.217444, 33.133069], [0.596638, 0.217444, 40.655629], [2.165086, 2.979444, 25.794092], [2.164994, 2.979444, 33.316652], [2.164902, 2.979444, 40.839212], [1.164451, 1.7186, 27.993553], [1.164359, 1.7186, 35.516113], [1.164267, 1.7186, 43.038673], [3.79111, 1.13676, 27.163131], [3.791018, 1.13676, 34.685691], [3.790926, 1.13676, 42.208251], [1.732752, 4.38702, 28.00275], [1.73266, 4.38702, 35.52531], [1.732568, 4.38702, 43.04787], [4.359411, 3.80518, 27.172328], [4.359319, 3.80518, 34.694888], [4.359227, 3.80518, 42.217448], [4.927132, 5.306336, 22.032812], [4.92704, 5.306336, 29.555372], [4.926948, 5.306336, 37.077932], [4.926856, 5.306336, 44.600492], [3.358776, 2.544336, 29.371789], [3.358684, 2.544336, 36.894349], [3.358592, 2.544336, 44.416909], [-2.3e-05, 5.52389, 23.821661], [-0.000115, 5.52389, 31.344221], [-0.000207, 5.52389, 38.866781], [2.761977, 2.76189, 23.821661], [2.761885, 2.76189, 31.344221], [2.761793, 2.76189, 38.866781], [2.762, 2.762, 0.0], [-6.9e-05, 5.52389, 27.582941], [-0.000161, 5.52389, 35.105501], [-0.000253, 5.52389, 42.628061], [2.761931, 2.76189, 27.582941], [2.761839, 2.76189, 35.105501], [2.761747, 2.76189, 42.628061], [2.816918, 5.21441, 25.714592], [2.816826, 5.21441, 33.237152], [2.816734, 5.21441, 40.759712], [5.46899, 2.45241, 25.69001], [5.468898, 2.45241, 33.21257], [5.468806, 2.45241, 40.73513], [2.707036, 0.30937, 21.92873], [2.706944, 0.30937, 29.45129], [2.706852, 0.30937, 36.97385], [2.70676, 0.30937, 44.49641], [0.054872, 3.07137, 29.475872], [0.05478, 3.07137, 36.998432], [0.054688, 3.07137, 44.520992]]}, "structure_after_relaxing_A": {"symbols": ["O", "O", "O", "O", "O", "O", "O", "O", "O", "O", "O", "O", "O", "O", "O", "O", "O", "O", "O", "O", "O", "O", "O", "O", "O", "O", "O", "O", "O", "O", "O", "O", "O", "Ta", "Ta", "Ta", "Ta", "Ta", "Ta", "Ta", "Ta", "Ta", "Ta", "Ta", "K", "K", "K", "Na", "Na", "Na", "K", "K", "Na", "Na", "Na", "O", "O", "O", "O", "O", "O", "O", "O", "O", "O", "O", "O", "O", "O", "O", "O", "O", "O", "O", "O", "O", "O", "O", "O", "O", "O", "O", "O", "O", "O", "O", "O", "O", "O", "O", "O", "O", "O", "O", "Al", "Al", "Al", "Sc", "Sc", "Sc", "Sc", "Sc", "Sc", "Sc", "Al", "Al", "Al", "Y", "Y", "Y", "Y", "Y", "Y", "Y", "Y", "Y", "Y", "Y", "Y", "Y"], "cell": [[5.524, 0.0, 0.0], [0.0, 5.524, 0.0], [-0.000299, -0.00011, 46.389341]], "positions": [[1.130212, 1.515447, -0.473374], [1.226007, 1.535953, 7.9787], [1.232873, 1.507928, 15.940819], [4.015701, 1.253662, 7.978453], [4.036109, 1.275672, 16.000055], [1.606622, 4.406839, -0.483481], [1.508299, 4.270257, 7.978653], [1.485513, 4.246563, 15.900914], [4.297993, 3.987966, 7.978406], [4.261107, 4.002384, 15.991212], [5.672141, 5.625072, 2.002656], [5.523835, 5.52395, 9.973191], [5.609832, 5.40445, 17.962982], [2.517016, 2.764315, 2.069512], [2.762197, 2.76195, 9.973191], [2.600995, 2.75514, 17.951244], [1.456623, 1.287145, 4.108226], [1.508299, 1.253642, 11.967729], [1.650384, 1.076149, 20.198792], [4.243573, 1.497229, 3.945024], [4.297993, 1.535933, 11.967977], [4.412586, 1.615392, 19.666107], [1.235428, 4.037381, 4.091754], [1.226007, 3.987946, 11.967682], [1.153411, 3.898365, 20.125267], [4.055088, 4.235785, 3.930092], [4.015701, 4.270238, 11.967929], [3.856028, 4.403984, 19.921529], [-0.054336, 5.538905, 5.999603], [0.000165, 5.52393, 13.962467], [2.799932, 2.775064, 6.006983], [2.761803, 2.76193, 13.962467], [3.164494, 2.56902, 21.797672], [-0.047462, -0.018041, 0.084761], [-0.0, 5.52396, 7.978553], [0.001332, 5.519378, 15.96799], [2.762, 2.76196, 7.978553], [2.74803, 2.762828, 15.945346], [0.000414, 5.530055, 4.047656], [0.0, 5.52394, 11.967829], [-0.031295, 5.596396, 19.978017], [2.742448, 2.762012, 3.972266], [2.762, 2.76194, 11.967829], [2.754416, 2.836744, 19.934886], [2.750025, 5.505917, 2.066023], [2.761964, 5.52395, 9.973191], [2.752084, 5.557386, 17.916043], [5.559712, 2.739018, 2.18124], [-5e-05, 2.76195, 9.973191], [0.020838, 2.84511, 17.877742], [2.760971, 5.518531, 5.995056], [2.762036, 5.52393, 13.962467], [-0.011731, 2.754828, 6.021421], [5e-05, 2.76193, 13.962467], [-0.029853, 2.977835, 22.068933], [1.150275, 1.57325, 23.45877], [1.029064, 1.62502, 30.924411], [1.031769, 1.621708, 38.436434], [3.968792, 1.086095, 24.12153], [3.926405, 1.04318, 31.754833], [3.933035, 1.038141, 39.264512], [3.864608, 0.984717, 0.05808], [1.681151, 4.551154, 23.474343], [1.597365, 4.4806, 30.933608], [1.602342, 4.474601, 38.446167], [4.467879, 4.010957, 24.200654], [4.494706, 3.89876, 31.764031], [4.498692, 3.89153, 39.265161], [4.642161, 3.739992, 0.240439], [0.594678, 0.236848, 25.622495], [0.59673, 0.217444, 33.133069], [0.609131, 0.20592, 40.614048], [2.166719, 3.009364, 25.790661], [2.164994, 2.979444, 33.316652], [2.168042, 2.961756, 40.813393], [1.191532, 1.728715, 28.003104], [1.164359, 1.7186, 35.516113], [1.175229, 1.686993, 43.006209], [3.814433, 1.177739, 27.12061], [3.791018, 1.13676, 34.685691], [3.800308, 1.118661, 42.190515], [1.744885, 4.401766, 28.005114], [1.73266, 4.38702, 35.52531], [1.744158, 4.375087, 42.987172], [4.369178, 3.829737, 27.148464], [4.359319, 3.80518, 34.694888], [4.372008, 3.78356, 42.1613], [5.122238, 5.521646, 21.890333], [4.927348, 5.314144, 29.550852], [4.926948, 5.306336, 37.077932], [4.945468, 5.242667, 44.490931], [3.374686, 2.55193, 29.368771], [3.358684, 2.544336, 36.894349], [3.34767, 2.574365, 44.373147], [0.089866, 5.544188, 23.811728], [-0.000115, 5.52389, 31.344221], [0.003857, 5.51768, 38.843508], [2.714646, 2.80137, 23.82534], [2.761885, 2.76189, 31.344221], [2.765068, 2.756641, 38.84989], [2.828056, 2.805684, 0.046314], [0.014162, 5.552807, 27.572706], [-0.000161, 5.52389, 35.105501], [0.023777, 5.483494, 42.552153], [2.774889, 2.783444, 27.57686], [2.761839, 2.76189, 35.105501], [2.769208, 2.765211, 42.594451], [2.845285, 5.244937, 25.691959], [2.816826, 5.21441, 33.237152], [2.826582, 5.200365, 40.730601], [5.464811, 2.493339, 25.624782], [5.468898, 2.45241, 33.21257], [5.476087, 2.435447, 40.695385], [2.825659, 0.292519, 22.138936], [2.707072, 0.317489, 29.45016], [2.706852, 0.30937, 36.97385], [2.72208, 0.342731, 44.424489], [0.065826, 3.082854, 29.461935], [0.05478, 3.07137, 36.998432], [0.053217, 3.010949, 44.47795]]}}, "run_times": ["r²SCAN relaxation of a strained layer in the DFT code, 4 runs (20 atoms): 28 to 57 s each on 16 vCPUs (Intel Xeon).", "r²SCAN bands and permittivity of a strained layer in the DFT code, 2 runs (20 atoms): 89 to 131 s each on 16 vCPUs (AMD EPYC, Intel Xeon).", "r²SCAN, HSE06, dielectric-dependent hybrid and spin–orbit levels of a strained layer in the DFT code, 2 runs (20 atoms): 82 to 134 s each on 16 vCPUs (AMD EPYC, Intel Xeon).", "r²SCAN relaxation of the superlattice (120 atoms): 238 s on 16 vCPUs (Intel Xeon)."]}